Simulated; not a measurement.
{"formula": "Rb2AgScI6", "space_group": "Fm-3m", "property": "refractive index and optical absorption", "method": {"name": "r²SCAN+rVV10 by independent particles, moved to HSE06's gap, without excitons, local fields, phonons or spin–orbit coupling", "program": "dft", "known_error": "In our tests on 54 crystals with direct gaps over 1.2 eV, it missed the refractive index measured below the gap by 3% on average, while Abbe numbers were about a quarter too high, and absorption near the edge was often only half the measured."}, "notes": ["If p, d or f levels of I form a band edge, spin–orbit coupling mixes them, which can brighten a weak or forbidden transition, though not one that parity forbids.", "The onsets share the error of HSE06's gap. In our tests on 80 compounds of Cu or Ag, HSE06 missed the measured gap by 0.35 eV on average, and was usually too narrow.", "The remaining notes are on the crystal's structure and ground state.", "r²SCAN+rVV10 puts Cu's and Ag's filled d levels too high, so such a compound's gap is typically 1 to 2 eV too narrow, and can close.", "With spin–orbit coupling a gap in r²SCAN+rVV10 is usually too narrow, so it needn't be nearer the real one than the gap without."], "caution": "Some of these results are doubtful; see the notes after them.", "values": {"refractive_index_at_long_wavelengths": 2.09, "electronic_permittivity": 4.35, "refractive_index_at_589_nm": 2.22, "abbe_number": 9.4, "onset_of_direct_absorption_at_1_per_μm_eV": 3.18, "onset_above_band_gap_eV": 0.04, "onset_of_direct_absorption_at_10_per_μm_eV": 3.25, "direct_absorption_at_589_nm_per_μm": 0, "efficiency_of_an_ideal_solar_cell_0.5_μm_thick_by_direct_absorption_percent": 2.9}, "structure": {"cell": {"a": 11.677}, "sites": [["Rb", "8c", 0.25, 0.25, 0.25], ["Ag", "4a", 0, 0, 0], ["Sc", "4b", 0.5, 0.5, 0.5], ["I", "24e", 0.2542, 0, 0]], "relaxed_in": "r²SCAN+rVV10", "starting_structure": "a calculated one from the Open Quantum Materials Database"}, "ground_state": {"method": "r²SCAN+rVV10", "program": "dft", "energy_above_hull_meV_per_atom": 41, "magnetic_order": "none"}, "notes_on_the_results": {"notes": ["Every transition is moved up by 0.63 eV, which makes the least direct gap 3.16 eV, as in HSE06. The band gap in HSE06 is 3.14 eV, and without phonons nothing is absorbed between the two.", "The transition across r²SCAN+rVV10's least direct gap, at X, is forbidden or nearly so: its Kane energy 2|p|²/m is under 0.01 eV. The first transition at that point whose mean Kane energy is 1 eV or more lies 0.62 eV higher. But absorption is strong just above that gap, so the transition across the least direct gap doesn't describe the edge.", "Up to 10 eV, the mean ε₂, smoothed by 0.1 eV, has peaks of 3.0 at 3.4 eV, 6.2 at 4.2 eV, 2.5 at 5.9 eV and 6.8 at 7.7 eV.", "Sunlight (AM1.5G) offers 1.2 mA/cm² above the band gap of 3.14 eV, of which a film 500 nm thick on a mirror, with no reflection at its front, absorbs 1.1. With only the radiative loss of a perfect absorber with that gap, a film's efficiency would be 2.9%.", "Spin–orbit coupling, which is left out, narrows the least direct gap by 0.06 eV, and may move the onsets by as much."]}, "run_times": {"this_property": ["HSE06 single point with band energies (10 atoms, 3×3×3 k-mesh, bands at 4 k-points): 27 s on 16 vCPUs (Intel Xeon).", "r²SCAN+rVV10 single point with independent-particle optics (10 atoms, 4×4×4 k-mesh, 147 bands, k·p interpolation between the k-points): 39 s on 4 vCPUs (Intel Xeon).", "r²SCAN+rVV10 single point with independent-particle optics (10 atoms, 4×4×4 k-mesh, 1 k-point for the optics, 32 empty bands): 43 s on 4 vCPUs (Intel Xeon).", "Together these used 13 vCPU-minutes."]}}